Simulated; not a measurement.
{"formula": "BaAl(BO3)F2", "space_group": "P-62c", "property": "band gap", "method": {"name": "HSE06, without phonons or spin–orbit coupling, but for the values that name the coupling", "program": "dft"}, "structure": {"cell": {"a": 4.887, "c": 9.372}, "sites": [["Ba", "2a", 0, 0, 0], ["Al", "2c", "1/3", "2/3", 0.25], ["B", "2d", "2/3", "1/3", 0.25], ["O", "6h", 0.3829, 0.0555, 0.25], ["F", "4f", "1/3", "2/3", 0.0538]], "relaxed_in": "r²SCAN", "starting_structure": "a measured one from the Crystallography Open Database"}, "values": {"band_gap_eV": 8.3, "gap_type": "indirect", "valence_top_at": "H", "conduction_bottom_at": "Γ", "least_direct_gap_eV": 8.4, "least_direct_gap_at": "Γ", "band_gap_with_spin_orbit_eV": 8.3}, "measured": ["The measured optical gap is 7.51 eV, at an unstated temperature, from the ultraviolet absorption edge, on a single crystal, for the crystal whose published structure has space group P-6 (Sasaki et al., Grant-in-Aid for Scientific Research (B) 14350034, 2003).", "A measured optical gap includes the effect of vibrations, which usually narrow it, by as much as 1 eV in the widest gaps. The exciton's binding lowers it too, and only some calculations include that. It can lie above a calculated one where the gap is indirect or forbidden, or where it is read from a Tauc plot, which depends on the kind of transition that is assumed.", "Measured: optical gap 7.52 eV (UV absorption edge)."], "ground_state": {"method": "r²SCAN", "program": "dft", "energy_above_hull_meV_per_atom": 0, "band_gap_eV": 7.2, "magnetic_order": "none"}, "notes_on_the_results": {"notes": ["Spin–orbit coupling doesn't change the gap in r²SCAN on this structure, and so is taken not to change HSE06's.", "The remaining notes are on the crystal's structure and ground state.", "The crystal's relaxation began in space group P-6 with 16 atoms in the primitive cell, and ended within 0.03 Å of the higher symmetry of space group P-62c."], "on_the_method": {"known_error": "In our tests on 19 crystals other than halides to which it gave over 6 eV, HSE06 missed the measured gap, mostly an edge of absorption, by 0.65 eV on average, and was usually too narrow."}}, "run_times": {"this_property": ["HSE06 single point with band energies (16 atoms, 32 k-points, bands at 2 k-points): 16 s on 16 vCPUs (AMD EPYC).", "r²SCAN+SOC single point with band energies (16 atoms, 75 k-points, with a search for the band edges): 2.5 min on 16 vCPUs (Intel Xeon).", "Together these used 45 vCPU-minutes.", "Of these, the runs added for a study of the band edges with spin–orbit coupling used 41 vCPU-minutes."]}}